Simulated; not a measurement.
{"formula": "UOCl2", "space_group": "Pbam", "property": "orbital make-up of the electronic states", "method": {"name": "r²SCAN+U (U = 1 eV on uranium), with Löwdin's projections of the states", "program": "dft", "known_error": "We haven't tested it with a U on an f shell, and without a U another choice of orbitals often changes a share by 10 to 60% of itself, and typically moves a centre by 0.1 eV, or by 0.3 for an early metal's d and 0.7 for a metal's p."}, "notes": ["The DFT code projects the states on free atoms' orbitals, made orthogonal by Löwdin's method, and our own script averages over energy, so counts and shares are approximate.", "A shell's centre is the mean energy of the middle 80% of its filled states, over all its element's atoms, and its marks are the means around their 10% and 90% points. Its count includes its share of the bonds, so a formally empty shell has one too.", "What a shell has below the lowest energy that is counted, as in the 2s bands of N, O and F, is left out, so its count can be short.", "Energies are from the valence-band top, and states are counted down to −12 eV. A shell may have gaps between its marks, so its centre is a mean and needn't be a level. Weight in a distant band can pull a mark far out, and the centre too.", "The U lowers the filled states of the shell that it acts on and raises the empty ones, so these figures depend on its size.", "In reality the 5f states of U are much changed by spin–orbit coupling and by correlation, which are left out, so their figures are only a rough guide.", "The shares of the highest filled and the lowest empty state are means over any states that are degenerate with them. Those within 0.3 eV can differ, since a flatter band nearby can outweigh that state.", "The rest of the states lies in shells that aren't named, such as most elements' outer s, or in no orbital, as between the atoms. Most metals' empty p shells aren't projected on, so their neighbours' counts and shares take in part of that weight.", "The d shell of U is wide enough to take in part of the neighbours' states, so its weight in the filled states can be too high.", "The remaining notes are on the crystal's structure and ground state.", "The ground state's moments on uranium are the spins alone, without the orbital moments that spin–orbit coupling brings. The real moments on uranium, and their order, may be quite different, or they may vanish.", "In our tests on UO₂, CeO₂ and CeF₃, the gap in r²SCAN+U was about 1 to 3 eV too narrow (against the measured gaps in Chen and Kaltsoyannis, J. Phys. Chem. C 126, 11426, 2022; Lukens et al., Chemical Science, 2023; and Itoh et al., Journal of Luminescence, 2009).", "r²SCAN+U can choose the wrong magnetic order, or give one to a crystal that really has none."], "caution": "The crystal's structure or ground state is in some doubt; see the notes after the results.", "structure": {"cell": {"a": 15.329, "b": 18.044, "c": 4.005}, "sites": [["U", "4g", 0.1683, 0.2487, 0], ["U", "4g", 0.2237, 0.4691, 0], ["U", "4h", 0.1534, 0.8304, 0.5], ["O", "4g", 0.2368, 0.8459, 0], ["O", "4h", 0.2213, 0.259, 0.5], ["O", "4h", 0.2244, 0.9381, 0.5], ["Cl", "4g", 0.0686, 0.9165, 0], ["Cl", "4g", 0.0757, 0.3804, 0], ["Cl", "4g", 0.1346, 0.7151, 0], ["Cl", "4g", 0.1745, 0.0957, 0], ["Cl", "4h", 0.0334, 0.2152, 0.5], ["Cl", "4h", 0.1285, 0.5423, 0.5]], "relaxed_in": "r²SCAN+U (U = 1 eV on uranium)", "starting_structure": "a measured one from the Crystallography Open Database"}, "values": {"filled_shells": {"U 6d": {"electrons_per_atom": 1.5, "centre_eV": -4.12, "lower_mark_eV": -5.3, "upper_mark_eV": -2.5}, "U 5f": {"electrons_per_atom": 2.7, "centre_eV": -1.01, "lower_mark_eV": -3.7, "upper_mark_eV": -0.1}, "O 2p": {"electrons_per_atom": 4.6, "centre_eV": -3.93, "lower_mark_eV": -5.3, "upper_mark_eV": -2.1}, "Cl 3p": {"electrons_per_atom": 5.3, "centre_eV": -2.66, "lower_mark_eV": -4.0, "upper_mark_eV": -1.7}}, "shares_within_0.3_eV_of_the_valence_band_top_percent": {"U 5f": 85, "Cl 3p": 8, "O 2p": 4, "U 6d": 1, "the rest": 1}, "shares_within_0.3_eV_of_the_conduction_band_bottom_percent": {"U 5f": 93, "Cl 3p": 3, "U 6d": 2, "O 2p": 1, "the rest": 1}, "shares_of_the_highest_filled_state_percent": {"U 5f": 79, "Cl 3p": 13, "O 2p": 7, "U 6d": 1, "the rest": 1}, "shares_of_the_lowest_empty_state_percent": {"U 5f": 94, "U 6d": 4, "Cl 3p": 1}, "other_spins_edge_below_the_valence_band_top_eV": 1.32, "other_spins_edge_above_the_conduction_band_bottom_eV": 1.03, "top_and_bottom_have_opposite_spins": false}, "ground_state": {"method": "r²SCAN+U", "program": "dft", "energy_above_hull_meV_per_atom": 0, "magnetic_order": "ferromagnetic", "kind_of_order_is_decided_in_this_method": false}, "notes_on_the_results": {"notes": ["The remaining notes are on the crystal's structure and ground state.", "The magnetic order is undecided, since the lowest states are too close to rank with confidence.", "The electrons with a U may settle in several states, and this is the lowest that a search found in this cell."]}, "run_times": {"this_property": ["r²SCAN+U single point with density of states (48 atoms, 54 k-points, 168-point k-mesh for the density of states, spin-polarised): 12 min on 16 vCPUs (AMD EPYC)."]}}